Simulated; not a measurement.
{"formula": "BaGaAs", "space_group": "P3m1", "property": "orbital make-up of the electronic states", "method": {"name": "r²SCAN+rVV10, with Löwdin's projections of the states", "program": "our DFT code", "known_error": "In our tests on 61 crystals, our DFT code and VASP agreed within 0.05 eV on a centre and 1 point on a share nine times in ten, but another choice of orbitals often changes a share by 10 to 60% of itself, and typically moves a centre by 0.1 eV, or by 0.3 for an early metal's d and 0.7 for a metal's p."}, "notes": ["Our DFT code projects the states on free atoms' orbitals, made orthogonal by Löwdin's method, and our own script averages over energy, so counts and shares are approximate.", "A shell's centre is the mean energy of the middle 80% of its filled states, over all its element's atoms, and its marks are the means around their 10% and 90% points. Its count includes its share of the bonds, so a formally empty shell has one too.", "Energies are from the valence-band top, and states are counted down to −17 eV. A shell may have gaps between its marks, so its centre is a mean and needn't be a level. Weight in a distant band can pull a mark far out, and the centre too.", "The shares of the highest filled and the lowest empty state are means over any states that are degenerate with them. Those within 0.3 eV can differ, since a flatter band nearby can outweigh that state.", "The rest of the states lies in shells that aren't named, such as most elements' outer s, or in no orbital, as between the atoms. Most metals' empty p shells aren't projected on, so their neighbours' counts and shares take in part of that weight.", "The empty d shell of Ba is projected on for the shares, and not for the counts.", "The d shell of Ba is wide enough to take in part of the neighbours' states, so its weight in the filled states can be too high.", "These states are calculated without spin–orbit coupling, which would split Ba 5p."], "caution": "The crystal's structure or ground state is in some doubt; see the notes after the results.", "values": {"filled_shells": {"Ba 5p": {"electrons_per_atom": 5.9, "centre_eV": -13.72, "lower_mark_eV": -14.0, "upper_mark_eV": -12.9}, "Ga 4s": {"electrons_per_atom": 1.5, "centre_eV": -5.56, "lower_mark_eV": -9.7, "upper_mark_eV": -0.9}, "Ga 4p": {"electrons_per_atom": 2.2, "centre_eV": null, "lower_mark_eV": null, "upper_mark_eV": -0.8}, "As 4s": {"electrons_per_atom": 1.6, "centre_eV": -10.81, "lower_mark_eV": -12.3, "upper_mark_eV": -7.3}, "As 4p": {"electrons_per_atom": 4.0, "centre_eV": -2.86, "lower_mark_eV": -6.1, "upper_mark_eV": -0.9}}, "shares_within_0.3_eV_of_the_valence_band_top_percent": {"As 4p": 41, "Ba 5d": 24, "Ga 4s": 16, "Ga 4p": 10, "As 4s": 3, "the rest": 6}, "shares_within_0.3_eV_of_the_conduction_band_bottom_percent": {"Ba 5d": 36, "Ga 4p": 29, "As 4p": 14, "As 4s": 8, "Ga 4s": 8, "the rest": 6}, "shares_of_the_highest_filled_state_percent": {"As 4p": 48, "Ga 4s": 20, "Ba 5d": 20, "As 4s": 4, "Ga 4p": 3, "the rest": 5}, "shares_of_the_lowest_empty_state_percent": {"Ga 4p": 34, "Ba 5d": 23, "As 4p": 16, "Ga 4s": 10, "As 4s": 10, "the rest": 6}}, "structure": {"cell": {"a": 4.326, "c": 5.211}, "sites": [["Ba", "1a", 0, 0, 0], ["Ga", "1b", "1/3", "2/3", 0.4008], ["As", "1c", "2/3", "1/3", 0.5809]], "relaxed_in": "r²SCAN+rVV10", "starting_structure": "a calculated one from the Alexandria database"}, "ground_state": {"method": "r²SCAN+rVV10", "program": "our DFT code", "energy_above_hull_meV_per_atom": 121, "magnetic_order": "none"}, "notes_on_the_results": {"notes": ["Part of Ga 4p lies far down, among the s bands, which pull its lower mark down to −11.8 eV, and can pull its centre too, which comes out at −3.36 eV, so neither is given as a value.", "The highest energy at which Ba 5p holds most of the states is −13.37 eV, and the next band begins 1.45 eV above that.", "The remaining notes are on the crystal's structure and ground state.", "In r²SCAN+rVV10, a gap as narrow as this crystal's is often half the real one, or less."]}, "run_times": {"this_property": ["Our DFT code, r²SCAN+rVV10 single point with density of states, 2 runs (3 atoms, 384 k-points, 2,475-point k-mesh for the density of states): 39 to 40 s each on 4 vCPUs (Intel Xeon).", "Of these, the runs added for the analysis of the shells (methods run: r²SCAN+rVV10) used 2.6 vCPU-minutes.", "Of these, the runs added for the analysis of the band edges (methods run: r²SCAN+rVV10) used 2.7 vCPU-minutes.", "A calculation may also rest on runs that weren't added for it."]}}